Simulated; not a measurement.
{"material": "amorphous Dy₀.₆Er₀.₄O₁.₅ on 4H-SiC", "family": "amorphous insulators on GaN and silicon carbide", "design": {"channel": "4H-SiC", "host": "Dy", "guest": "Er", "share": 0.4, "nitrogen": 0}, "what": "band alignment of amorphous Dy₀.₆Er₀.₄O₁.₅ on 4H-SiC(0001)", "method": "The line-up is the mean of 7 stacks in r²SCAN, and the insulator's edges are the median of 5 vibrating cells in dielectric-dependent PBE0. All were quenched with the learned potential PET-MAD. The channel's edges are HSE06's, with spin–orbit coupling. The code is our DFT code, but for the channel's lattice and spin–orbit shift and the permittivity, which are VASP's. The interfaces are abrupt, with no interlayer. A stack has a gap if r²SCAN gives it over 0.3 eV at its one k-point. The others are averaged in, and the barriers are unsound if they are the majority. VASP is version 6.6.1, in our patched build r9 for the channel, and its unpatched build for the permittivity. Stacks and cells of the glass are tested by their structures, with limits of our own, and those that fail are left out of the means. A stack fails if no chain of bonds leads through its insulator, if it holds a molecule of N₂, or if it partly crystallised. A cell of the glass fails for either of the last two reasons, and also counts as partly crystallised if neighbouring cations' bond-order vectors q₆ overlap by over 0.5 on average. One with a bond between two anions is also run in r²SCAN on 2×2×2 k-points, and fails unless it has a gap of at least 0.5 eV there. Any that fail several tests are counted under only one. The method's own check against measurements was made without these tests. The optical permittivity is from r²SCAN in VASP.", "check_against_measurements": {"summary": "Barriers for holes were compared with 18 photoemission values from three groups, mostly of simple oxides on GaN. A change of insulator within one group's values was 0.63 eV off, against 1.03 eV for predicting no change, but among the metal oxides alone it was hardly better than predicting no change. Barriers for electrons failed the same check (1.6 eV off, no better than no change), and oxynitrides, the interface's own dipole and the other properties are unchecked.", "properties": {"barrier for holes": {"bar": "missed, with an error in a change of 0.63 eV, where 0.5 was allowed and predicting no change gives 1.03", "least_change_taken_as_resolved": "0.65 eV"}}, "failed": {"barrier for electrons": "an error in a change of 1.63 eV, against a bar of 0.50 and 1.60 for predicting no change"}}, "known_limit": "Against 12 measured cases on GaN and SiC, ten of this method's conduction edges were within about 0.8 eV, as often high as low. MgO's was about 3 eV too low, and that of an oxide of Al and Ti 1.5 eV too high. So a change in the barrier for electrons between insulators was no better than predicting none. Where our DFT code holds a lanthanide's 4f shell in the core, it uses pslibrary's PAW files with an added f projector. That projector was set by agreement with VASP, so a repeat in VASP isn't wholly independent.", "caveats": ["The learned potential treated Dy as Y. DFT has Dy with its 4f shell in the core, so the edges leave out any 4f levels.", "The learned potential treated Er as Y. DFT has Er with its 4f shell in the core, so the edges leave out any 4f levels.", "By our own rule, a cell is partly crystallised if its cations' strongest Bragg peak is over half a perfect crystal's. Glassy ones have 0.15 to 0.4 of it, and some lie between.", "The hybrid's gaps of these glasses can miss those of real films by about 2 eV either way. Silica's is 9.9 eV against a measured 8.9 (Afanas'ev and Stesmans, 2000), and MgO's barriers on GaN are 2.3 eV for holes and 0.1 for electrons, against a measured 1.2 and 2.8 (Supardan and colleagues, 2019)."], "percent_of_stacks_with_a_gap": null, "channel_gap_ev": 3.137, "values": {"electron_barrier_ev": null, "hole_barrier_ev": null, "insulator_gap_ev": 5.486, "density_g_cm3": 8.369, "optical_permittivity": 3.797}, "standard_errors_of_sampling": {"electron_barrier_ev": null, "hole_barrier_ev": null, "insulator_gap_ev": 0.089, "density_g_cm3": 0.074, "optical_permittivity": 0.028}, "tests_of_the_structures": {"stacks": {"calculated": 10, "passed": 7, "partly_crystallised": 3}, "cells_of_the_glass": {"calculated": 6, "passed": 5, "partly_crystallised": 1}}, "definitions": "The barrier for holes is the channel's valence edge less the insulator's, and that for electrons is the insulator's conduction edge less the channel's. By our own rule, the glass's valence edge passes over one filled level for every 20 anions, which in oxides usually puts it 0.2 to 0.7 eV under the highest, and with nitrogen can put it further. Its conduction edge passes over up to as many empty levels that are spread over fewer than ten atoms.", "notes_on_the_results": {"why_null": "Values of percent_of_stacks_with_a_gap, electron_barrier_ev and hole_barrier_ev that aren't known to be sound are left out."}, "run_times": ["r²SCAN and HSE06 on the channel's crystal in our DFT code (8 atoms): 8 s on 16 vCPUs (Intel Xeon).", "melt, quench and vibrations of the glass with PET-MAD, 6 runs (100 atoms): 911 to 1,577 s each on 4 vCPUs (AMD EPYC, Intel Xeon).", "r²SCAN relaxation of the glass in our DFT code, 6 runs (100 atoms): 130 to 824 s each on 16 vCPUs (Intel Xeon).", "levels of the glass in our DFT code, once with HSE06 and twice with dielectric-dependent PBE0, 6 runs (100 atoms): 426 to 538 s each on 16 vCPUs (Intel Xeon).", "melt and quench of the insulator on the channel with PET-MAD, 10 runs (275 atoms): 798 to 2,029 s each on 16 vCPUs (AMD EPYC, Intel Xeon).", "r²SCAN relaxation of the stack in our DFT code, 10 runs (371 atoms): 338 to 924 s each on 16 vCPUs (Intel Xeon)."]}